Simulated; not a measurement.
{"material": "AlN, as a (0001) film at -3% biaxial strain", "wanted": "its permittivity, stiffness and piezoelectric constants", "series": ["AlN, in a cell of 48 formula units, as a film: the strain changes", "Wurtzites, in a cell of 48 formula units, as a film at -3% strain: the host changes"], "method": "Plane-wave PAW DFT in our DFT code, at 0 K, in a neutral periodic cell of 48 formula units, Al48N48, with a smooth cutoff centred at 570 eV (510 in HSE06). Structures were searched with the learned potential PET-MAD, and relaxed on the forces of r²SCAN+rVV10. The film is a bulk cell with no surfaces, whose plane is held at this strain from the same composition's stress-free wurtzite phase (positive is tensile). Its height is free. Values in r²SCAN, PBEsol and LDA are each relaxed again in that functional, on its own lattice. Gaps are between the last filled and the first empty level on four k-points that include Γ, after a search for lower electronic states, and HSE06's are on the r²SCAN+rVV10 structures. Optical permittivities and Born charges are by perturbation theory, on k-points that our DFT code refines. The ions' harmonic response, the stiffness and the Berry phases are by finite differences on the k-point (¼, ¼, ¼).", "definitions": "Permittivities are relative and at fixed strain, stiffnesses are at fixed field, and piezoelectric constants are the proper ones. All are those of one domain, with no part from moving walls, hopping defects or a change of phase. Axis 3 is c, from a cation to the anion that it bonds along c, and the tensors are averaged about it. d33f = e33/C33 and e31f = e31 − e33·C13/C33 are a clamped film's, kt² = e33²/(e33² + ε₀·ε33·C33), and the sound speed is the longitudinal one at open circuit. Stiffnesses are the slopes of the stress in the strained state, and C13 is that of σ3. The effective polar frequency is that at which one vibration with all the Born charges' strength would give the ions' part of the permittivity. The shifts are means along axis 3, for a field or a strain along it, and linearity is tested only there. Coordinations are Hoppe's effective ones.", "known_errors": ["Mean errors of r²SCAN+rVV10 against measurements at room temperature, with marks that were set beforehand: undoped wurtzites' stiffness, 5% on 15 values (mark 10%); undoped wurtzites' piezoelectric constants, 17% on 6 values (mark 20%); undoped wurtzites' static permittivity, 8% on 5 values (mark 15%); AlScN's stiffness, 5% on 14 values (mark 10%) and 8% on 6 changes with doping (mark 50%); AlScN's piezoelectric constants e, 10% on 11 values (mark 20%) and 22% on 2 changes with doping (mark 50%); AlScN's piezoelectric constants d, 13% on 7 values (mark 30%); d33 in wurtzite alloys other than AlScN, 57% on 4 values (mark 30%), which misses; their gain in d33, 37% on 6 changes with doping (mark 50%); AlN alloys' coupling, 36% on 7 values (mark 30%) and 65% on 2 changes with doping (mark 50%), which misses; AlN alloys' sound speed, 6% on 5 values (mark 7%) and 20% on 3 changes with doping (mark 50%); AlN alloys' static permittivity, 19% on 8 values (mark 20%); wurtzites' optical permittivity, 12% on 11 values (mark 10%) and 37% on 5 changes with doping (mark 50%), which misses.", "For AlN and its alloys alone, the sizes were off by these amounts: static permittivity −35 to +15% (9 values); constants e −13 to +24% (14 values); constants d −22 to +28% (9 values); coupling −4 to +94% (7 values); stiffness −16 to +14% (19 values); optical permittivity −6 to −3% (3 values).", "Most alloys' measured values are films' or resonators', and laboratories differ by up to about half, so that error may not all be the method's. Strained films, GaN's piezoelectric constants and hosts other than AlN, GaN and ZnO weren't checked against measurements.", "Against denser k-meshes, in three alloys, the semilocal permittivities, stiffnesses and e33 moved by 0.2% at most, and the shears' e by under 2%.", "In 8 polar cells VASP, along our DFT code's patterns of shifts, differed on average by 12.6% in the ions' part of ε33, 1.2% in e33 and 0.3% in C33.", "In 12 nitride alloys, the standard deviation between two or three quasi-random arrangements was 0 to 8% in e33, 1 to 12% in d33f and 0 to 5% in ε33."], "phases": {"wurtzite": {"static_permittivity_33": {"r²SCAN+rVV10": 8.66, "r²SCAN": 8.69, "PBEsol": 9.24, "LDA": 9.0}, "static_permittivity_11": {"r²SCAN+rVV10": 7.34, "r²SCAN": 7.35, "PBEsol": 7.84, "LDA": 7.66}, "optical_permittivity_33": {"r²SCAN+rVV10": 4.39, "r²SCAN": 4.37, "PBEsol": 4.77, "LDA": 4.68}, "optical_permittivity_11": {"r²SCAN+rVV10": 4.12, "r²SCAN": 4.11, "PBEsol": 4.47, "LDA": 4.38}, "e33_C_per_m2": {"r²SCAN+rVV10": 1.03, "r²SCAN": 0.98, "PBEsol": 1.08, "LDA": 1.14}, "e31_C_per_m2": {"r²SCAN+rVV10": -0.77, "r²SCAN": -0.75, "PBEsol": -0.8, "LDA": -0.83}, "e15_C_per_m2": {"r²SCAN+rVV10": -0.53, "r²SCAN": -0.52, "PBEsol": -0.56, "LDA": -0.58}, "d33f_pm_per_V": {"r²SCAN+rVV10": 2.17, "r²SCAN": 2.08, "PBEsol": 2.45, "LDA": 2.47}, "e31f_C_per_m2": {"r²SCAN+rVV10": -1.01, "r²SCAN": -0.98, "PBEsol": -1.07, "LDA": -1.12}, "thickness_coupling_kt2_percent": {"r²SCAN+rVV10": 2.8, "r²SCAN": 2.6, "PBEsol": 3.1, "LDA": 3.4}, "C33_GPa": {"r²SCAN+rVV10": 475, "r²SCAN": 473, "PBEsol": 441, "LDA": 463}, "C11_GPa": {"r²SCAN+rVV10": 469, "r²SCAN": 468, "PBEsol": 433, "LDA": 453}, "C12_GPa": {"r²SCAN+rVV10": 189, "r²SCAN": 186, "PBEsol": 181, "LDA": 190}, "C13_GPa": {"r²SCAN+rVV10": 112, "r²SCAN": 110, "PBEsol": 112, "LDA": 118}, "C44_GPa": {"r²SCAN+rVV10": 109, "r²SCAN": 110, "PBEsol": 98, "LDA": 101}, "sound_speed_along_c_km_per_s": {"r²SCAN+rVV10": 11.93, "r²SCAN": 11.91, "PBEsol": 11.57, "LDA": 11.73}, "gap_eV": {"r²SCAN+rVV10": 5.31, "r²SCAN": 5.32, "PBEsol": 4.49, "LDA": 4.72, "HSE06": 6.08}, "lattice_constants_A": {"r²SCAN+rVV10": [3.011, 5.05], "r²SCAN": [3.014, 5.057], "PBEsol": [3.02, 5.067], "LDA": [2.996, 5.028]}, "what_explains_them_in_r²SCAN+rVV10": {"c_over_a": 1.677, "mean_u": 0.3735, "least_and_most_buckling_of_a_column_A": [0.64, 0.64], "volume_per_cation_site_A3": 19.82, "density_g_per_cm3": 3.434, "by_element": {"Al": {"coordination": 4.0, "bond_A": 1.86, "bader_charge_e": 2.5, "born_charge_11_33_e": [2.52, 2.66], "shift_against_N_pm_per_MV_per_cm": 0.18, "shift_against_N_pm_per_percent_of_strain": 0.75}, "N": {"coordination": 4.0, "bond_A": 1.86, "bader_charge_e": -2.5, "born_charge_11_33_e": [-2.52, -2.66]}}, "mean_stress_in_the_plane_GPa": -16.6, "effective_polar_frequency_11_33_per_cm": [729, 667], "ions'_part_of_the_permittivity_33": {"linear": 4.27, "between fields of ±1 MV/cm": 4.27}, "with_the_ions_clamped": {"e33_C_per_m2": -0.57, "C33_GPa": 543}, "ions'_part_of_e33_C_per_m2": {"linear": 1.6, "between strains of ±0.5%": 1.6}}}}, "changes": {"from": "AlN, as a (0001) film at 0% biaxial strain", "the wurtzite phase's static permittivity along c": {"r²SCAN+rVV10": -0.49, "r²SCAN": -0.48, "PBEsol": -0.56, "LDA": -0.53, "methods_agree_on_the_sign": "yes"}, "the wurtzite phase's e33, in C/m²": {"r²SCAN+rVV10": -0.48, "r²SCAN": -0.49, "PBEsol": -0.51, "LDA": -0.51, "methods_agree_on_the_sign": "yes"}, "the wurtzite phase's d33 with its plane clamped, in pm/V": {"r²SCAN+rVV10": -1.76, "r²SCAN": -1.74, "PBEsol": -2.03, "LDA": -1.97, "methods_agree_on_the_sign": "yes"}, "the wurtzite phase's thickness coupling kt², in %": {"r²SCAN+rVV10": -4.0, "r²SCAN": -3.9, "PBEsol": -4.5, "LDA": -4.6, "methods_agree_on_the_sign": "yes"}, "the wurtzite phase's C33, in GPa": {"r²SCAN+rVV10": 91, "r²SCAN": 89, "PBEsol": 87, "LDA": 92, "methods_agree_on_the_sign": "yes"}}, "r²SCAN+rVV10_structure_of_the_wurtzite_phase": {"cell_A": [[9.032, 0.0, 0.0], [0.0, 10.429, 0.0], [0.0, 0.0, 10.101]], "fractional_positions": {"Al": "0.0000 0.0000 0.0000; 0.1667 0.2500 0.0000; 0.0000 0.1667 0.2500; 0.1667 0.4167 0.2500; 0.0000 0.0000 0.5000; 0.1667 0.2500 0.5000; 0.0000 0.1667 0.7500; 0.1667 0.4167 0.7500; 0.0000 0.5000 0.0000; 0.1667 0.7500 0.0000; 0.0000 0.6667 0.2500; 0.1667 0.9167 0.2500; 0.0000 0.5000 0.5000; 0.1667 0.7500 0.5000; 0.0000 0.6667 0.7500; 0.1667 0.9167 0.7500; 0.3333 0.0000 0.0000; 0.5000 0.2500 0.0000; 0.3333 0.1667 0.2500; 0.5000 0.4167 0.2500; 0.3333 0.0000 0.5000; 0.5000 0.2500 0.5000; 0.3333 0.1667 0.7500; 0.5000 0.4167 0.7500; 0.3333 0.5000 0.0000; 0.5000 0.7500 0.0000; 0.3333 0.6667 0.2500; 0.5000 0.9167 0.2500; 0.3333 0.5000 0.5000; 0.5000 0.7500 0.5000; 0.3333 0.6667 0.7500; 0.5000 0.9167 0.7500; 0.6667 0.0000 0.0000; 0.8333 0.2500 0.0000; 0.6667 0.1667 0.2500; 0.8333 0.4167 0.2500; 0.6667 0.0000 0.5000; 0.8333 0.2500 0.5000; 0.6667 0.1667 0.7500; 0.8333 0.4167 0.7500; 0.6667 0.5000 0.0000; 0.8333 0.7500 0.0000; 0.6667 0.6667 0.2500; 0.8333 0.9167 0.2500; 0.6667 0.5000 0.5000; 0.8333 0.7500 0.5000; 0.6667 0.6667 0.7500; 0.8333 0.9167 0.7500", "N": "0.0000 0.0000 0.1868; 0.1667 0.2500 0.1868; 0.0000 0.1667 0.4368; 0.1667 0.4167 0.4368; 0.0000 0.0000 0.6868; 0.1667 0.2500 0.6868; 0.0000 0.1667 0.9368; 0.1667 0.4167 0.9368; 0.0000 0.5000 0.1868; 0.1667 0.7500 0.1868; 0.0000 0.6667 0.4368; 0.1667 0.9167 0.4368; 0.0000 0.5000 0.6868; 0.1667 0.7500 0.6868; 0.0000 0.6667 0.9368; 0.1667 0.9167 0.9368; 0.3333 0.0000 0.1868; 0.5000 0.2500 0.1868; 0.3333 0.1667 0.4368; 0.5000 0.4167 0.4368; 0.3333 0.0000 0.6868; 0.5000 0.2500 0.6868; 0.3333 0.1667 0.9368; 0.5000 0.4167 0.9368; 0.3333 0.5000 0.1868; 0.5000 0.7500 0.1868; 0.3333 0.6667 0.4368; 0.5000 0.9167 0.4368; 0.3333 0.5000 0.6868; 0.5000 0.7500 0.6868; 0.3333 0.6667 0.9368; 0.5000 0.9167 0.9368; 0.6667 0.0000 0.1868; 0.8333 0.2500 0.1868; 0.6667 0.1667 0.4368; 0.8333 0.4167 0.4368; 0.6667 0.0000 0.6868; 0.8333 0.2500 0.6868; 0.6667 0.1667 0.9368; 0.8333 0.4167 0.9368; 0.6667 0.5000 0.1868; 0.8333 0.7500 0.1868; 0.6667 0.6667 0.4368; 0.8333 0.9167 0.4368; 0.6667 0.5000 0.6868; 0.8333 0.7500 0.6868; 0.6667 0.6667 0.9368; 0.8333 0.9167 0.9368"}}, "run_times": ["one phase's search with PET-MAD, and its r²SCAN+rVV10 relaxations in our DFT code (96 atoms): 56 s on 4 vCPUs (AMD EPYC).", "one phase's r²SCAN+rVV10 relaxations in our DFT code as a clamped film, with starts and steps from PET-MAD (96 atoms): 49 s on 4 vCPUs (AMD EPYC).", "r²SCAN+rVV10 relaxations and responses to fields and strains, for 1 phase, in our DFT code (96 atoms): 703 s on 8 vCPUs (AMD EPYC).", "the phases relaxed again in r²SCAN, in our DFT code, with steps from PET-MAD (96 atoms): 60 s on 4 vCPUs (AMD EPYC).", "r²SCAN relaxations and responses to fields and strains, for 1 phase, in our DFT code (96 atoms): 513 s on 8 vCPUs (AMD EPYC).", "the phases relaxed again in PBEsol, in our DFT code, with steps from PET-MAD (96 atoms): 43 s on 4 vCPUs (AMD EPYC).", "PBEsol relaxations and responses to fields and strains, for 1 phase, in our DFT code (96 atoms): 281 s on 8 vCPUs (AMD EPYC).", "the phases relaxed again in LDA, in our DFT code, with steps from PET-MAD (96 atoms): 36 s on 4 vCPUs (AMD EPYC).", "LDA relaxations and responses to fields and strains, for 1 phase, in our DFT code (96 atoms): 270 s on 8 vCPUs (AMD EPYC).", "HSE06 single points in our DFT code, with a search for lower electronic states (96 atoms): 18 s on one H200."]}